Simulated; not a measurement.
{"material": "amorphous SiO₂/largely crystalline HfO₂ with an oxide layer of 75% Ga and 25% Al", "family": "dipole layers between amorphous silica and largely crystalline hafnia", "design": {"dopant": "Al", "codopant": "Ga", "share": 75}, "added_cations_1e14_per_cm2": {"Al": 1.81, "Ga": 5.44}, "method": "Learned potentials made this structure. NEP89 quenched the two films, and PET-MAD relaxed them, and then, with every mass set to 25 u, melted the middle of the stack at 5000 K, held it at 3200 K for 4.5 ps, cooled it to 1400 K in 9 ps and then to 100 K, and relaxed it. r²SCAN at 500 eV (PAW, Γ point, dipole correction) then relaxed it for up to 12 steps, towards 0.12 eV/Å. Atoms tagged 0 stayed where the potentials put them, and those tagged 2 moved as one body. The undoped stacks' and crystalline oxides' values were calculated beforehand in the DFT code, with the same PAW files. A threshold shift is the vacuum step of a blank, which is the same stack with a layer of HfO₂, less this stack's.", "check_against_measurements": "This method missed its check: for six elements, differences between mean shifts were 0.32 V off, where 0.25 was allowed and predicting no change gives 0.44. That supports a large change's direction, and not its size. The other quantities are unchecked. Measured with Al alone, in other stacks: +40 mV for each 10¹⁴/cm² (Suarez-Segovia et al., IEEE Electron Device Letters), and +0.12 V for 0.56 nm of its oxide (Zheng et al., IEEE Transactions on Electron Devices, 2022). No measured shift was compared for Ga.", "limits": "There is no silicon channel, gate metal or fixed charge, and the layer was put at the interface by hand. The potentials have no explicit long-range electrostatics. PET-MAD's energies favour large dipoles more than r²SCAN's do, so it probably exaggerates differences between layers. The slab's free faces can set its gap. The melt's height is fixed by an assumed volume for each oxide, which the added thickness mostly repeats.", "note": "This is one small glass. Its step scatters from glass to glass by 0.6 to 1.2 V, depending on the layer, so only the mean of many is a prediction. A state's shares are as the DFT code divides it among the atoms, and another division would give other shares.", "zero_of_the_shifts": "The blank only adds HfO₂ to HfO₂, which should shift nothing, yet its vacuum step lies 0.26 ± 0.05 V from that of the stack with no layer, for an unknown cause. So the zero of these shifts is unsure by about that much, and those from the blank were mostly more negative than the measured ones.", "threshold_shift_of_all_cells_V": {"mean": 0.098, "standard_error": 0.073, "cells": 128, "mean_from_the_stack_with_no_layer": 0.363}, "r2SCAN": {"vacuum_step_hafnia_less_silica_eV": -2.108, "slab_gap_eV": 4.085, "highest_filled_state_shares": {"O": 0.96, "Si": 0.03, "Hf": 0.0, "Ga": 0.0, "Al": 0.01}, "lowest_empty_state_shares": {"O": 0.44, "Si": 0.01, "Hf": 0.5, "Ga": 0.05, "Al": 0.0}, "threshold_shift_V": 0.842, "largest_force_left_eV_per_angstrom": 0.113, "dopants": {"Al": {"effective_coordination_number": 3.84, "oxygen_bond_angstrom": 1.765, "share_of_its_oxygens_on_Si": 0.62, "share_of_its_oxygens_on_Hf": 0.12}, "Ga": {"effective_coordination_number": 3.87, "oxygen_bond_angstrom": 1.84, "share_of_its_oxygens_on_Si": 0.38, "share_of_its_oxygens_on_Hf": 0.52}}, "Si_O_Si_bridges": 40, "oxygens_on_one_Si": 16, "O_O_bonds": 0}, "structure_from_the_learned_potentials": {"cell_angstrom": [10.5, 10.5, 29.0], "elements": "O O Si O O O O O O Si Si O Si Si Si O O O Si O O O Si O O O Si Si O O Si O O O Si O Si O O Si O O O O O Si O Si O Si Si O O Si Si Si O O O O O Si O O O O Si Si O O O O Hf O O Hf Hf O O Hf O O O Hf O O O O O O O O O Hf O O O Hf Hf O O Hf O Hf O O Hf O Hf O Hf O O O Hf O Hf Hf O O O O O Hf Hf O Hf Hf Hf Hf O O O O O O Hf O O O O Hf O O O O Ga O Ga O O Ga Al O Ga O Al Ga O Ga O O O O", "tags": "01111011100000101111101111100001011011100010001001100011011011101101010121122121111122211211222211222111122221212111122222112112111111221122222211111111111111111111", "positions_angstrom": [[4.499, 5.243, 8.295], [1.552, 2.495, 10.309], [5.212, 2.297, 14.048], [7.027, 6.954, 15.405], [3.779, 9.623, 12.53], [5.368, 9.921, 8.124], [4.593, 6.127, 15.269], [7.408, 9.742, 14.467], [0.21, 6.682, 10.195], [0.792, 3.009, 8.945], [7.914, 2.068, 6.671], [8.447, 5.785, 8.804], [2.76, 0.124, 5.93], [0.438, 2.083, 6.16], [9.08, 6.296, 10.23], [2.792, 8.955, 5.517], [2.819, 5.408, 10.38], [7.902, 7.361, 10.69], [1.693, 6.484, 11.022], [9.022, 5.059, 11.278], [1.974, 10.354, 14.542], [0.823, 3.657, 5.776], [3.784, 8.923, 11.103], [5.958, 1.163, 10.114], [5.31, 8.446, 10.723], [6.2, 4.504, 16.517], [0.992, 2.175, 11.834], [3.788, 9.513, 8.318], [1.086, 4.467, 8.226], [6.609, 2.054, 5.666], [2.963, 7.455, 6.348], [5.556, 5.94, 10.648], [4.731, 3.863, 6.04], [5.528, 2.233, 12.472], [4.377, 5.077, 9.922], [4.02, 1.155, 5.512], [2.506, 3.438, 14.367], [2.591, 7.827, 11.04], [6.356, 7.324, 12.803], [8.201, 5.135, 7.347], [9.337, 1.757, 5.917], [6.716, 5.608, 6.778], [9.959, 2.71, 12.013], [8.079, 3.522, 7.375], [2.84, 0.066, 7.55], [6.01, 0.874, 8.54], [7.469, 3.059, 10.918], [5.057, 2.26, 6.198], [9.622, 5.495, 6.577], [9.016, 3.485, 10.924], [5.93, 2.555, 10.958], [3.342, 8.028, 7.825], [1.396, 0.926, 5.47], [5.08, 5.308, 6.765], [0.772, 10.101, 13.48], [5.886, 6.022, 16.186], [7.493, 1.018, 7.861], [6.429, 0.395, 17.597], [4.111, 3.486, 14.312], [1.676, 6.366, 6.365], [4.819, 3.556, 10.324], [6.324, 7.268, 11.203], [9.752, 3.188, 9.51], [4.261, 6.503, 5.967], [3.42, 9.867, 9.848], [1.295, 6.128, 12.537], [0.707, 5.04, 6.714], [8.736, 10.022, 15.286], [0.707, 1.94, 7.742], [1.928, 2.888, 12.95], [5.08, 1.998, 7.811], [8.691, 0.832, 16.305], [9.082, 4.719, 21.991], [5.602, 10.281, 19.861], [9.052, 2.272, 19.545], [3.83, 2.132, 23.096], [7.33, 2.133, 23.098], [2.107, 2.256, 19.724], [5.579, 6.082, 23.471], [2.007, 9.053, 18.219], [3.592, 7.859, 17.599], [1.802, 7.623, 15.289], [0.305, 8.617, 13.204], [0.288, 1.539, 16.088], [0.326, 8.856, 21.715], [9.083, 3.277, 23.52], [3.83, 8.855, 21.712], [0.256, 7.991, 18.045], [7.338, 2.797, 17.851], [3.834, 6.133, 21.513], [3.71, 5.037, 17.953], [8.448, 5.874, 17.603], [7.324, 8.854, 21.713], [9.075, 9.968, 21.998], [7.328, 6.135, 21.513], [9.076, 0.833, 23.471], [0.576, 5.096, 17.668], [0.302, 6.406, 19.412], [5.578, 9.972, 22.001], [7.334, 3.605, 21.704], [2.079, 3.275, 23.514], [0.326, 1.161, 19.442], [5.592, 2.331, 19.691], [5.393, 3.802, 18.191], [9.228, 4.913, 19.807], [0.33, 6.136, 21.511], [5.583, 4.721, 21.989], [5.579, 0.836, 23.477], [0.327, 7.378, 23.101], [9.129, 10.294, 19.667], [3.828, 7.379, 23.101], [1.918, 2.468, 15.583], [9.074, 8.523, 23.525], [5.703, 5.088, 19.75], [9.158, 3.822, 18.101], [5.428, 7.743, 19.79], [7.268, 6.68, 19.343], [0.328, 2.132, 23.095], [2.078, 6.08, 23.467], [3.832, 3.604, 21.703], [2.078, 0.833, 23.468], [0.326, 0.884, 21.512], [9.088, 7.478, 19.86], [7.248, 1.209, 19.39], [7.325, 7.379, 23.102], [2.004, 4.978, 19.874], [2.157, 3.733, 18.313], [2.078, 9.967, 21.996], [5.444, 9.048, 18.155], [3.882, 6.488, 19.358], [3.824, 2.558, 17.88], [0.39, 2.602, 17.943], [1.95, 10.213, 19.871], [2.122, 7.508, 19.622], [3.836, 0.884, 21.514], [2.078, 8.522, 23.524], [3.867, 1.156, 19.423], [7.416, 8.49, 18.259], [7.326, 0.885, 21.514], [0.33, 3.605, 21.701], [5.575, 8.526, 23.53], [2.082, 4.719, 21.989], [9.079, 6.082, 23.469], [5.581, 3.279, 23.516], [9.982, 6.286, 14.941], [9.714, 3.383, 15.978], [9.187, 8.86, 18.499], [3.732, 10.268, 17.99], [6.258, 8.313, 14.253], [10.023, 0.234, 14.464], [5.779, 6.764, 17.648], [8.74, 6.971, 16.107], [0.837, 7.095, 13.913], [6.612, 2.479, 14.845], [6.997, 1.624, 16.329], [0.707, 0.162, 17.584], [3.68, 10.104, 14.17], [0.309, 4.861, 15.746], [1.872, 4.845, 14.862], [3.478, 7.43, 15.695], [9.152, 8.778, 16.237], [4.562, 0.972, 14.629], [4.637, 8.837, 15.086], [0.931, 0.578, 12.189]]}, "structure_after_r2SCAN": {"cell_angstrom": [10.5, 10.5, 29.0], "elements": "O O Si O O O O O O Si Si O Si Si Si O O O Si O O O Si O O O Si Si O O Si O O O Si O Si O O Si O O O O O Si O Si O Si Si O O Si Si Si O O O O O Si O O O O Si Si O O O O Hf O O Hf Hf O O Hf O O O Hf O O O O O O O O O Hf O O O Hf Hf O O Hf O Hf O O Hf O Hf O Hf O O O Hf O Hf Hf O O O O O Hf Hf O Hf Hf Hf Hf O O O O O O Hf O O O O Hf O O O O Ga O Ga O O Ga Al O Ga O Al Ga O Ga O O O O", "tags": "01111011100000101111101111100001011011100010001001100011011011101101010121122121111122211211222211222111122221212111122222112112111111221122222211111111111111111111", "positions_angstrom": [[4.499, 5.243, 8.295], [1.606, 2.53, 10.292], [5.302, 2.075, 13.974], [7.213, 6.716, 15.148], [3.727, 9.438, 12.563], [5.368, 9.921, 8.124], [4.789, 5.918, 14.938], [7.452, 9.63, 14.429], [0.254, 6.613, 10.157], [0.792, 3.009, 8.945], [7.914, 2.068, 6.671], [8.447, 5.785, 8.804], [2.76, 0.124, 5.93], [0.438, 2.083, 6.16], [9.119, 6.263, 10.21], [2.792, 8.955, 5.517], [2.882, 5.308, 10.348], [7.963, 7.353, 10.679], [1.754, 6.391, 10.934], [9.045, 5.035, 11.273], [1.954, 10.432, 14.459], [0.823, 3.657, 5.776], [3.806, 8.851, 11.071], [6.018, 1.122, 10.106], [5.348, 8.434, 10.677], [6.37, 4.249, 16.241], [1.074, 2.137, 11.796], [3.788, 9.513, 8.318], [1.086, 4.467, 8.226], [6.609, 2.054, 5.666], [2.963, 7.455, 6.348], [5.621, 5.92, 10.571], [4.731, 3.863, 6.04], [5.455, 2.039, 12.391], [4.441, 5.029, 9.897], [4.02, 1.155, 5.512], [2.685, 3.331, 14.346], [2.648, 7.732, 10.939], [6.344, 7.255, 12.717], [8.201, 5.135, 7.347], [9.337, 1.757, 5.917], [6.716, 5.608, 6.778], [10.066, 2.712, 12.036], [8.079, 3.522, 7.375], [2.84, 0.066, 7.55], [6.01, 0.874, 8.54], [7.529, 2.979, 11.05], [5.057, 2.26, 6.198], [9.622, 5.495, 6.577], [9.064, 3.45, 10.968], [5.986, 2.493, 10.96], [3.342, 8.028, 7.825], [1.396, 0.926, 5.47], [5.08, 5.308, 6.765], [0.848, 10.021, 13.286], [6.064, 5.759, 15.883], [7.493, 1.018, 7.861], [6.548, 0.072, 17.316], [4.278, 3.308, 14.304], [1.676, 6.366, 6.365], [4.923, 3.53, 10.321], [6.371, 7.245, 11.124], [9.759, 3.156, 9.534], [4.261, 6.503, 5.967], [3.425, 9.849, 9.863], [1.395, 5.996, 12.446], [0.707, 5.04, 6.714], [8.867, 9.82, 15.131], [0.707, 1.94, 7.742], [2.018, 2.698, 13.005], [5.08, 1.998, 7.811], [8.906, 0.584, 16.206], [9.221, 4.378, 21.691], [5.734, 9.946, 19.563], [9.166, 1.933, 19.255], [3.969, 1.791, 22.796], [7.469, 1.792, 22.798], [2.265, 1.914, 19.375], [5.718, 5.74, 23.171], [2.117, 8.707, 17.935], [3.69, 7.479, 17.371], [2.015, 7.649, 15.072], [0.492, 8.512, 13.025], [0.528, 1.247, 15.813], [0.465, 8.514, 21.415], [9.222, 2.935, 23.22], [3.969, 8.513, 21.412], [0.357, 7.653, 17.765], [7.454, 2.484, 17.571], [3.973, 5.792, 21.213], [3.866, 4.699, 17.647], [8.599, 5.584, 17.354], [7.463, 8.512, 21.413], [9.214, 9.626, 21.698], [7.467, 5.793, 21.213], [9.215, 0.492, 23.17], [0.716, 4.785, 17.39], [0.43, 6.046, 19.118], [5.717, 9.63, 21.701], [7.474, 3.263, 21.404], [2.218, 2.933, 23.214], [0.465, 0.84, 19.152], [5.746, 2.013, 19.429], [5.559, 3.485, 17.899], [9.396, 4.547, 19.52], [0.47, 5.794, 21.211], [5.722, 4.38, 21.689], [5.718, 0.495, 23.177], [0.466, 7.037, 22.801], [9.285, 9.962, 19.412], [3.968, 7.038, 22.801], [2.122, 2.482, 15.68], [9.213, 8.181, 23.225], [5.859, 4.768, 19.446], [9.284, 3.488, 17.805], [5.534, 7.405, 19.495], [7.369, 6.382, 19.072], [0.468, 1.79, 22.795], [2.217, 5.738, 23.167], [3.972, 3.262, 21.403], [2.217, 0.491, 23.168], [0.465, 0.543, 21.212], [9.208, 7.132, 19.61], [7.38, 0.881, 19.101], [7.464, 7.037, 22.802], [2.164, 4.63, 19.555], [2.32, 3.36, 17.93], [2.217, 9.625, 21.696], [5.562, 8.71, 17.833], [3.969, 6.138, 19.074], [4.034, 2.207, 17.594], [0.487, 2.28, 17.682], [2.07, 9.871, 19.582], [2.222, 7.179, 19.354], [3.975, 0.543, 21.214], [2.217, 8.181, 23.224], [4.03, 0.82, 19.12], [7.554, 8.197, 17.992], [7.465, 0.543, 21.214], [0.47, 3.263, 21.401], [5.714, 8.184, 23.23], [2.221, 4.377, 21.689], [9.218, 5.74, 23.169], [5.72, 2.937, 23.216], [10.176, 6.121, 14.755], [9.897, 3.11, 15.67], [9.318, 8.521, 18.288], [3.845, 9.916, 17.703], [6.348, 8.175, 14.192], [10.04, 0.072, 14.208], [5.926, 6.509, 17.33], [8.891, 6.726, 15.903], [0.979, 7.002, 13.788], [6.775, 2.194, 14.625], [7.155, 1.282, 16.071], [0.893, -0.138, 17.292], [3.706, 9.922, 14.206], [0.434, 4.618, 15.483], [2.078, 4.776, 14.737], [3.623, 7.107, 15.497], [9.324, 8.528, 15.965], [4.639, 0.777, 14.612], [4.756, 8.656, 15.099], [1.003, 0.514, 12.022]]}, "run_times": ["melt and quench of 2 cells with the learned potential PET-MAD, 64 runs (164 atoms): 2,758 to 4,999 s each on 4 vCPUs (AMD EPYC, Intel Xeon).", "r²SCAN relaxation, 128 runs (164 atoms): 114 to 558 s each on 16 vCPUs (AMD EPYC, Intel Xeon).", "HSE06 single point, 4 runs (164 atoms): 427 to 525 s each on 16 vCPUs (AMD EPYC)."]}